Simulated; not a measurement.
{"formula": "NdNi9Si2", "space_group": "I4_1/amd", "property": "plasma frequency and Fermi velocity", "method": {"name": "r²SCAN", "program": "Our DFT code and BoltzTraP2 26.3.1", "known_error": "In our tests on 28 metals, its plasma frequencies missed the measured ones by 13% in the median and were mostly too high, most of all in the magnets Fe and FeSn, at 1.7 and 2.6 times the measured."}, "notes": ["BoltzTraP2 interpolated the bands from 3272 irreducible k-points. The sums over the Fermi surface are at 300 K, without spin–orbit coupling. The plasma frequency is Drude's, unscreened. All electrons are taken to have one mean free path λ, which isn't calculated. Correlations that make electrons heavier are left out.", "The remaining notes are on the crystal's structure and ground state.", "Nd is calculated as trivalent, with its 4f electrons held in the core, so their moment and levels are left out. Its PAW file is pslibrary's, regenerated with an added f projector that was set by agreement with VASP."], "values": {"plasma_frequency_eV": 2.81, "rms_fermi_velocity_1e5_m_per_s": 2.54, "resistivity_times_mean_free_path_1e-16_ohm_m2": 17.9, "lowest_plasma_frequency_eV": 2.24, "highest_plasma_frequency_eV": 3.69, "resistivity_times_mean_free_path_along_best_axis_1e-16_ohm_m2": 11.4, "resistivity_times_mean_free_path_along_worst_axis_1e-16_ohm_m2": 25.0}, "structure": {"origin_choice": 2, "cell": {"a": 9.728, "c": 6.16}, "sites": [["Nd", "4a", 0, 0.75, 0.125], ["Ni", "4b", 0, 0.25, 0.375], ["Ni", "32i", 0.1249, 0.0463, 0.1887], ["Si", "8d", 0, 0, 0.5]], "relaxed_in": "r²SCAN", "starting_structure": "a calculated one from the Materials Project"}, "ground_state": {"method": "r²SCAN", "program": "our DFT code", "energy_above_hull_meV_per_atom": 0, "magnetic_order_without_4f_moments": "none"}, "notes_on_the_results": {"notes": ["The plasma frequency is 2.24 eV in the ab plane and 3.69 along c, with a root mean square of 2.81. On their own k-mesh, these sums have 0.57 states per eV and atom at the Fermi level.", "The resistivity times λ is 25.0 × 10⁻¹⁶ Ω m² in the ab plane and 11.4 along c, with a harmonic mean of 17.9."]}, "run_times": {"this_property": ["Our DFT code, r²SCAN single point with band energies, 21 runs (24 atoms, 160 k-points): from 16 s (bands at 36 k-points) to 1.8 min (bands at 409 k-points) on 16 vCPUs (AMD EPYC), summing to 23 min.", "BoltzTraP2, band interpolation and Boltzmann transport, 5 runs (24 atoms, 16 bands): from 5 s (36 irreducible k-points) to 20 s (1,188 irreducible k-points) on 4 vCPUs (AMD EPYC), summing to 44 s.", "BoltzTraP2, band interpolation and Boltzmann transport (24 atoms, 16 bands, 3,272 irreducible k-points): 1.7 min on 32 vCPUs (AMD EPYC).", "Together these used 7.2 vCPU-hours."]}}